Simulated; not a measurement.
{"formula": "Ba2In(OH)7", "space_group": "C2/c", "property": "electric field gradients and quadrupole couplings", "method": {"name": "r²SCAN", "program": "dft", "known_error": "In our tests on 74 crystals, 83 quadrupole couplings of various elements lay typically 10% from the measured ones, and within 25% four times in five, though small ones can be far off."}, "notes": ["The gradients are for atoms at rest. Vzz is the tensor's principal value of largest size. A coupling is the size of eQVzz/h, for the isotope's tabulated quadrupole moment Q (Stone, IAEA, INDC(NDS)-0833, 2021). A site's number counts its element's sites in the structure's order.", "Spin–orbit coupling is left out, which can move the gradients at and beside In. In our tests it moved some heavy elements' by next to nothing, and Bi's in Bi₂Se₃ by over half.", "Our tests had no ²H. Where water or a CH₃, NH₃ or NH₄ group turns, a measured coupling is an average, and can be far smaller.", "The remaining notes are on the crystal's structure and ground state.", "The gap in r²SCAN is typically 20 to 30% too narrow, by our tests."], "caution": "Some of these results are doubtful; see the notes after them.", "values": {"sites": {"Ba": {"Vzz_1e21_V_per_m2": -3.54, "asymmetry": 0.99, "isotope": "137Ba", "quadrupole_coupling_size_MHz": 20.2, "highest_NQR_line_MHz": 11.6}, "In": {"Vzz_1e21_V_per_m2": -8.81, "asymmetry": 0.72, "Vzz_axis": "towards a neighbouring O", "isotope": "115In", "quadrupole_coupling_size_MHz": 164, "highest_NQR_line_MHz": 26.2}, "O1": {"Vzz_1e21_V_per_m2": 13.8, "asymmetry": 0.07, "isotope": "17O", "quadrupole_coupling_size_MHz": 8.52, "highest_NQR_line_MHz": 2.55}, "O2": {"Vzz_1e21_V_per_m2": 12.6, "asymmetry": 0.36, "isotope": "17O", "quadrupole_coupling_size_MHz": 7.81, "highest_NQR_line_MHz": 2.29}, "O3": {"Vzz_1e21_V_per_m2": 9.32, "asymmetry": 0.72, "isotope": "17O", "quadrupole_coupling_size_MHz": 5.77, "highest_NQR_line_MHz": 1.6}, "O4": {"Vzz_1e21_V_per_m2": 11.6, "asymmetry": 0.48, "isotope": "17O", "quadrupole_coupling_size_MHz": 7.21, "highest_NQR_line_MHz": 2.08}, "H1": {"Vzz_1e21_V_per_m2": 4.57, "asymmetry": 0.03, "isotope": "2H", "quadrupole_coupling_size_MHz": 0.316, "highest_NQR_line_MHz": 0.239}, "H2": {"Vzz_1e21_V_per_m2": 3.35, "asymmetry": 0.06, "isotope": "2H", "quadrupole_coupling_size_MHz": 0.231, "highest_NQR_line_MHz": 0.177}, "H3": {"Vzz_1e21_V_per_m2": 4.26, "asymmetry": 0.01, "isotope": "2H", "quadrupole_coupling_size_MHz": 0.295, "highest_NQR_line_MHz": 0.222}, "H4": {"Vzz_1e21_V_per_m2": 4.22, "asymmetry": 0.04, "isotope": "2H", "quadrupole_coupling_size_MHz": 0.291, "highest_NQR_line_MHz": 0.221}}}, "structure": {"cell": {"a": 11.824, "b": 6.407, "c": 10.553, "beta": 98.83}, "sites": [["Ba", "8f", 0.1216, 0.1927, 0.6341], ["In", "4c", 0.25, 0.25, 0], ["O", "4e", 0, 0.5, 0.25], ["O", "8f", 0.1021, 0.0634, 0.9013], ["O", "8f", 0.1697, 0.4572, 0.4578], ["O", "8f", 0.189, 0.2147, 0.1851], ["H", "4e", 0, 0.3498, 0.25], ["H", "8f", 0.1079, 0.4802, 0.3855], ["H", "8f", 0.1336, 0.0569, 0.3634], ["H", "8f", 0.1354, 0.3257, 0.1943]], "relaxed_in": "r²SCAN", "starting_structure": "a guess, made by putting other elements into another crystal's structure, and relaxing or resizing it with learned potentials"}, "ground_state": {"method": "r²SCAN", "program": "dft", "energy_above_hull_meV_per_atom": 0, "magnetic_order": "none"}, "notes_on_the_results": {"notes": ["By Löwdin's projections, In's p orbital along the axis of Vzz holds 0.40 electrons, and the two across it 0.38 each on average. These counts move charge from anions to cations, so they compare only between sites with like neighbours, and to about 0.03 electron. In our tests an imbalance of under 0.2 electron followed the gradient poorly.", "Where the asymmetry is near 1, Vzz's sign and axis say little."]}, "run_times": {"this_property": ["r²SCAN single point with electric field gradients (34 atoms, 108 k-points): 7 s on 16 vCPUs (AMD EPYC).", "r²SCAN single point (34 atoms, 108 k-points): 15 s on 16 vCPUs (AMD EPYC).", "Together these used 5.9 vCPU-minutes."]}}